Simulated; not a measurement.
{"formula": "Mo2Se3S", "space_group": "P3m1", "property": "vacancy", "of": {"defect": "Mo vacancy", "site": ["Mo", "1b", "1/3", "2/3", 0.4902], "charge": 0}, "method": {"name": "r²SCAN+rVV10 supercell, relaxed in a fixed cell", "program": "dft", "known_error": "In 25 pure metals the vacancy's energy was 0.3 eV from the measured one on average and up to 1.1 eV off, and five vacancies other than O's in compounds with a gap were 0.2 to 1.1 eV too low; no alloy or metallic compound was checked, and of magnetic compounds only two oxides, whose O vacancies were 0.3 and 0.9 eV too high."}, "notes": ["Those differ slightly, which adds to the error of any difference between the runs, and can by itself fail a check.", "It is in a supercell of 72 atoms that repeats every 11.3 Å.", "In the compound the chemical potential of Mo is at most its element's, and wherever it is lower, the vacancy costs less by as much.", "Only the neutral defect was calculated, though in a crystal with a gap a charged one may cost less.", "An element's sites are numbered in the order in which the structure lists them."], "caution": "The crystal's structure or ground state is in some doubt; see the notes after the results.", "values": {"formation_energy_with_its_atom_put_in_its_element_eV": 6.12, "the_same_with_no_atom_moved_eV": 6.29, "element_as": "bcc Mo (space group Im-3m)", "change_of_net_moment_muB": 4.0}, "structure": {"cell": {"a": 3.271, "c": 12.923}, "sites": [["Mo", "1a", 0, 0, 0], ["Mo", "1b", "1/3", "2/3", 0.4902], ["Se", "1a", 0, 0, 0.361], ["Se", "1a", 0, 0, 0.6193], ["Se", "1b", "1/3", "2/3", 0.8699], ["S", "1b", "1/3", "2/3", 0.117]], "relaxed_in": "r²SCAN+rVV10", "starting_structure": "a calculated one from the Open Quantum Materials Database"}, "ground_state": {"method": "r²SCAN+rVV10", "program": "dft", "energy_above_hull_meV_per_atom": 7, "magnetic_order": "none"}, "notes_on_the_results": {"notes": ["Of the sites that DFT relaxed, the cheapest is Mo2.", "Relaxing moves the nearest atoms: 6 Se by 0.08 Å inwards on average.", "The crystal's gap in r²SCAN+rVV10 is 0.85 eV, and the vacancy leaves 5.0 empty states in it, about 0.4 eV above the valence band (from 0.1 to 0.6 eV in this cell). Further empty levels lie down to about 0.2 eV under the conduction band.", "A learned potential (PET-OMat) gave DFT its first guesses, and found no other low minimum by pushing the atoms around this vacancy. 12 further starting structures for DFT had a new bond or two between the vacancy's anions. One of those gave the lowest form, though those anions moved apart again. Also relaxed: Mo2 from its first guess, 0.05 eV higher (its largest move is Se's 0.08 Å); Mo2 from a starting structure with bonded anions, 0.09 eV higher (its largest move is Se's 0.17 Å); Mo1 from its first guess, 0.09 eV higher (its largest move is S's 0.14 Å); Mo2 from a starting structure with bonded anions, 0.21 eV higher; Mo1 from a starting structure with bonded anions, 0.28 eV higher; Mo1 from a starting structure with bonded anions, 0.58 eV higher; Mo1 from a starting structure with bonded anions, 1.09 eV higher.", "The remaining notes are on the crystal's structure and ground state.", "At its size, the gap in r²SCAN+rVV10 is typically 20 to 40% too narrow, by our tests, and can be under half the real one."]}, "run_times": {"this_property": ["The learned potential PET-OMat, relaxations of a supercell with a vacancy (71 atoms, 2 defect positions): 46 s on 16 vCPUs (Intel Xeon).", "r²SCAN+rVV10 relaxation in a fixed cell, 20 runs (2×2×2 k-mesh): from 41 s (71 atoms, 5 steps) to 4.1 min (71 atoms, spin-polarised, 10 steps) on 16 vCPUs (AMD EPYC), summing to 41 min.", "r²SCAN+rVV10 single point, 40 runs (71 atoms): from 24 s (2×2×2 k-mesh) to 10 min (48 k-points, spin-polarised) on 16 vCPUs (AMD EPYC), summing to 89 min.", "r²SCAN+rVV10 single point, 2 runs (6 atoms): 8 s (96 k-points) and 18 s (576 k-points) on 4 vCPUs (AMD EPYC).", "r²SCAN+rVV10 single point (71 atoms, 2×2×2 k-mesh, spin-polarised): 6.5 min on 16 vCPUs (AMD EPYC).", "Together these used 37 vCPU-hours.", "Its runs, timed or not, include those on the perfect crystal, but not any shared ones behind its element's energy."]}}